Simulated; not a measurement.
{"formula": "Ca2CuZn2P3", "space_group": "P6_3/mmc", "property": "elastic stiffness", "method": {"name": "r²SCAN, from the stresses under strains of about 1% with the atoms relaxed, at 0 K", "program": "dft", "known_error": "In our tests of r²SCAN on semiconductors and insulators without moments, the bulk modulus was typically 6% from the measured one (167 crystals), and the shear modulus 4%, mostly too high (57)."}, "notes": ["The constants are the independent ones, in Voigt's notation, with x along a and y in the plane of a and b.", "The first three moduli are a polycrystal's, as Hill's means of Reuss's and Voigt's bounds, and they give the sound speeds and the Debye temperature. The hydrostatic bulk modulus is a single crystal's, in the limit of zero pressure. The minimum conductivity is Cahill's estimate of what vibrations alone would carry in the same solid fully disordered, at high temperature, and isn't the crystal's.", "An elastically stable crystal can still have unstable vibrations."], "caution": "The crystal's structure or ground state is in some doubt; see the notes after the results.", "structure": {"cell": {"a": 4.014, "c": 21.466}, "sites": [["Ca", "4e", 0, 0, 0.1586], ["Cu", "2c", "1/3", "2/3", 0.25], ["Zn", "4f", "1/3", "2/3", 0.5425], ["P", "2d", "1/3", "2/3", 0.75], ["P", "4f", "1/3", "2/3", 0.075]], "relaxed_in": "r²SCAN", "starting_structure": "a measured one from the Crystallography Open Database"}, "values": {"bulk_modulus_GPa": 76.9, "shear_modulus_GPa": 52.8, "young_modulus_GPa": 129, "poisson_ratio": 0.22, "elastically_stable": true, "elastic_constants_GPa": {"C11": 176, "C12": 43.7, "C13": 35.2, "C33": 124, "C44": 42.0}, "density_g_per_cm3": 4.07, "hydrostatic_bulk_modulus_GPa": 75.7, "bulk_modulus_bounds_GPa": [75.7, 78.2], "shear_modulus_bounds_GPa": [51.6, 54.1], "universal_anisotropy_index": 0.28, "bulk_over_shear_modulus": 1.46, "young_moduli_along_x_y_z_GPa": [159, 159, 113], "linear_compressibilities_along_x_y_z_per_TPa": [3.59, 3.59, 6.04], "longitudinal_sound_speed_km_per_s": 6.02, "transverse_sound_speed_km_per_s": 3.6, "mean_sound_speed_km_per_s": 3.98, "debye_temperature_K": 447, "minimum_lattice_thermal_conductivity_W_per_m_K": 1.0}, "ground_state": {"method": "r²SCAN", "program": "dft", "energy_above_hull_meV_per_atom": 0, "magnetic_order": "none"}, "notes_on_the_results": {"notes": ["The remaining notes are on the crystal's structure and ground state.", "In r²SCAN, a gap as narrow as this crystal's is often half the real one, or less."]}, "run_times": {"this_property": ["r²SCAN relaxation in a fixed cell for the elastic constants, 4 runs (16 atoms, 588 k-points): from 40 s (4 steps) to 2.1 min (5 steps) on 16 vCPUs, summing to 5.0 min."]}}